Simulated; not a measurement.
{"formula": "K3Sm2SbTe6", "space_group": "C2/m", "property": "orbital make-up of the electronic states", "method": {"name": "r²SCAN+rVV10, with Löwdin's projections of the states", "program": "our DFT code", "known_error": "In our tests on 61 crystals, our DFT code and VASP agreed within 0.05 eV on a centre and 1 point on a share nine times in ten, but another choice of orbitals often changes a share by 10 to 60% of itself, and typically moves a centre by 0.1 eV, or by 0.3 for an early metal's d and 0.7 for a metal's p."}, "notes": ["Our DFT code projects the states on free atoms' orbitals, made orthogonal by Löwdin's method, and our own script averages over energy, so counts and shares are approximate.", "A shell's centre is the mean energy of the middle 80% of its filled states, over all its element's atoms, and its marks are the means around their 10% and 90% points. Its count includes its share of the bonds, so a formally empty shell has one too.", "Energies are from the valence-band top, and states are counted down to −17 eV. A shell may have gaps between its marks, so its centre is a mean and needn't be a level. Weight in a distant band can pull a mark far out, and the centre too.", "The shares of the highest filled and the lowest empty state are means over any states that are degenerate with them. Those within 0.3 eV can differ, since a flatter band nearby can outweigh that state.", "The rest of the states lies in shells that aren't named, such as most elements' outer s, or in no orbital, as between the atoms. Most metals' empty p shells aren't projected on, so their neighbours' counts and shares take in part of that weight.", "The d shell of Sm is wide enough to take in part of the neighbours' states, so its weight in the filled states can be too high.", "These states are calculated without spin–orbit coupling, which would split Sb 5p and Te 5p.", "The remaining notes are on the crystal's structure and ground state.", "Sm is calculated as trivalent, with its 4f electrons held in the core, so their moment and levels are left out. Its PAW file is pslibrary's, regenerated with an added f projector that was set by agreement with VASP.", "Sm's empty 4f level may really lie below the conduction band, and narrow the gap.", "The gap in r²SCAN+rVV10 is usually too narrow, unless a real 4f level lies inside it.", "With spin–orbit coupling a gap in r²SCAN+rVV10 is usually too narrow, so it needn't be nearer the real one than the gap without.", "The ground state's values with spin–orbit coupling are our DFT code's without it, plus the changes that VASP finds in r²SCAN, since our DFT code can't add it with our PAW files that hold 4f electrons in the core."], "caution": "The crystal's structure or ground state is in some doubt; see the notes after the results.", "values": {"filled_shells": {"K 3p": {"electrons_per_atom": 6.0, "centre_eV": -13.66, "lower_mark_eV": -13.7, "upper_mark_eV": -13.6}, "Sm 5d": {"electrons_per_atom": 1.9, "centre_eV": null, "lower_mark_eV": null, "upper_mark_eV": -0.8}, "Sb 5s": {"electrons_per_atom": 1.9, "centre_eV": -8.19, "lower_mark_eV": -11.2, "upper_mark_eV": -1.0}, "Sb 5p": {"electrons_per_atom": 2.5, "centre_eV": null, "lower_mark_eV": null, "upper_mark_eV": -1.9}, "Te 5s": {"electrons_per_atom": 1.8, "centre_eV": -10.04, "lower_mark_eV": -10.7, "upper_mark_eV": -8.7}, "Te 5p": {"electrons_per_atom": 4.8, "centre_eV": -1.48, "lower_mark_eV": -3.1, "upper_mark_eV": -0.5}}, "shares_within_0.3_eV_of_the_valence_band_top_percent": {"Te 5p": 79, "Sb 5s": 10, "Sm 5d": 7, "Sb 5p": 1, "the rest": 3}, "shares_within_0.3_eV_of_the_conduction_band_bottom_percent": {"Sm 5d": 56, "Sb 5p": 21, "Te 5p": 10, "Te 5s": 2, "the rest": 12}, "shares_of_the_highest_filled_state_percent": {"Te 5p": 82, "Sb 5s": 10, "Sm 5d": 5, "the rest": 2}, "shares_of_the_lowest_empty_state_percent": {"Sm 5d": 70, "Te 5p": 8, "the rest": 21}}, "structure": {"cell": {"a": 7.831, "b": 13.562, "c": 8.501, "beta": 107.89}, "sites": [["K", "2a", 0, 0, 0], ["K", "4g", 0, 0.3323, 0], ["Sm", "4h", 0, 0.1665, 0.5], ["Sb", "2d", 0, 0.5, 0.5], ["Te", "4i", 0.2435, 0, 0.7128], ["Te", "8j", 0.2347, 0.3361, 0.7126]], "relaxed_in": "r²SCAN+rVV10", "starting_structure": "a calculated one from the Alexandria database"}, "ground_state": {"method": "r²SCAN+rVV10", "program": "our DFT code", "energy_above_hull_meV_per_atom": 5, "magnetic_order_without_4f_moments": "none"}, "notes_on_the_results": {"notes": ["Part of Sm 5d lies far down, among the s bands, which pull its lower mark down to −8.3 eV, and can pull its centre too, which comes out at −2.15 eV, so neither is given as a value.", "Part of Sb 5p lies far down, among the s bands, which pull its lower mark down to −8.5 eV, and can pull its centre too, which comes out at −3.44 eV, so neither is given as a value.", "The highest energy at which K 3p holds most of the states is −13.60 eV, and the next band begins 2.25 eV above that.", "The remaining notes are on the crystal's structure and ground state.", "The ground state's band edges weren't searched for again with spin–orbit coupling, so its gap with that may be too wide."]}, "run_times": {"this_property": ["Our DFT code, r²SCAN+rVV10 single point with density of states (12 atoms, 48 k-points, 567-point k-mesh for the density of states): 66 s on 16 vCPUs (Intel Xeon)."]}}